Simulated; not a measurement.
{"material": "amorphous SiO₂/largely crystalline HfO₂ with an oxide layer of 50% B and 50% V", "family": "dipole layers between amorphous silica and largely crystalline hafnia", "design": {"dopant": "B", "codopant": "V", "share": 50}, "added_cations_1e14_per_cm2": {"B": 3.63, "V": 3.63}, "method": "Learned potentials made this structure. NEP89 quenched the two films, and PET-MAD relaxed them, and then, with every mass set to 25 u, melted the middle of the stack at 5000 K, held it at 3200 K for 4.5 ps, cooled it to 1400 K in 9 ps and then to 100 K, and relaxed it. r²SCAN at 500 eV (PAW, Γ point, dipole correction) then relaxed it for up to 12 steps, towards 0.12 eV/Å. Atoms tagged 0 stayed where the potentials put them, and those tagged 2 moved as one body. The undoped stacks' and crystalline oxides' values were calculated beforehand in the DFT code, with the same PAW files. A threshold shift is the vacuum step of a blank, which is the same stack with a layer of HfO₂, less this stack's.", "check_against_measurements": "This method missed its check: for six elements, differences between mean shifts were 0.32 V off, where 0.25 was allowed and predicting no change gives 0.44. That supports a large change's direction, and not its size. The other quantities are unchecked. No measured shift was compared for B. No measured shift was compared for V.", "limits": "There is no silicon channel, gate metal or fixed charge, and the layer was put at the interface by hand. The potentials have no explicit long-range electrostatics. PET-MAD's energies favour large dipoles more than r²SCAN's do, so it probably exaggerates differences between layers. The slab's free faces can set its gap. The melt's height is fixed by an assumed volume for each oxide, which the added thickness mostly repeats.", "note": "This is one small glass. Its step scatters from glass to glass by 0.6 to 1.2 V, depending on the layer, so only the mean of many is a prediction. A state's shares are as the DFT code divides it among the atoms, and another division would give other shares.", "zero_of_the_shifts": "The blank only adds HfO₂ to HfO₂, which should shift nothing, yet its vacuum step lies 0.26 ± 0.05 V from that of the stack with no layer, for an unknown cause. So the zero of these shifts is unsure by about that much, and those from the blank were mostly more negative than the measured ones. This layer's mean shift is negative from the blank and positive from the stack with no layer, so the calculation doesn't show which way it moves a threshold.", "threshold_shift_of_all_cells_V": {"mean": -0.164, "standard_error": 0.074, "cells": 119, "mean_from_the_stack_with_no_layer": 0.111}, "r2SCAN": {"vacuum_step_hafnia_less_silica_eV": -1.997, "slab_gap_eV": 2.296, "highest_filled_state_shares": {"O": 0.95, "Si": 0.01, "Hf": 0.02, "V": 0.01, "B": 0.01}, "lowest_empty_state_shares": {"O": 0.23, "Si": 0.0, "Hf": 0.02, "V": 0.74, "B": 0.01}, "threshold_shift_V": 0.615, "largest_force_left_eV_per_angstrom": 0.109, "dopants": {"B": {"effective_coordination_number": 3.17, "oxygen_bond_angstrom": 1.399, "share_of_its_oxygens_on_Si": 0.23, "share_of_its_oxygens_on_Hf": 0.54}, "V": {"effective_coordination_number": 3.58, "oxygen_bond_angstrom": 1.707, "share_of_its_oxygens_on_Si": 0.12, "share_of_its_oxygens_on_Hf": 0.5}}, "Si_O_Si_bridges": 45, "oxygens_on_one_Si": 6, "O_O_bonds": 0}, "structure_from_the_learned_potentials": {"cell_angstrom": [10.5, 10.5, 30.0], "elements": "O O O O O O O O Si O Si O O O Si O Si O O Si O Si O O Si Si Si O O O Si O O O Si O Si O O O Si O O O O O O O O Si Si Si Si O Si O O O O Si O O Si O Si O Si O O O Si Si Hf O O Hf Hf O O O O Hf O O O O O Hf O Hf O O O O Hf O O Hf O Hf O Hf O O O O O O Hf O O O O Hf Hf Hf O Hf O O Hf O O O Hf O Hf O O O Hf Hf O O Hf O Hf O O O Hf O Hf O V O O V O O O O O O B O O O O O B V B V O O B O", "tags": "001010101101101100101000000111100101010101101000101000101111001110101011212122221212212111121121211212122211222212112122112122122122112111121211111111111111111111111111", "positions_angstrom": [[5.346, 7.885, 5.781], [6.791, 5.822, 6.182], [5.133, 7.209, 17.214], [0.037, 2.566, 6.997], [5.585, 4.771, 12.21], [3.437, 4.273, 8.416], [8.222, 4.691, 12.352], [1.665, 0.792, 6.029], [4.05, 7.828, 12.013], [5.896, 0.445, 10.235], [1.586, 2.216, 6.791], [7.132, 4.83, 10.029], [0.37, 9.289, 10.579], [2.336, 8.826, 7.527], [7.182, 10.201, 9.603], [1.729, 3.032, 10.337], [7.77, 0.373, 6.63], [4.191, 5.452, 6.157], [6.624, 2.628, 11.386], [1.474, 7.513, 8.004], [4.408, 1.297, 12.202], [8.383, 5.905, 6.451], [7.542, 0.557, 8.225], [5.347, 9.317, 7.977], [9.937, 8.491, 6.241], [5.214, 8.133, 9.092], [2.143, 9.734, 6.166], [0.142, 3.872, 12.22], [4.478, 6.801, 13.122], [4.439, 7.711, 10.422], [9.818, 10.226, 11.377], [5.153, 6.782, 8.177], [8.458, 3.424, 8.316], [2.502, 10.343, 13.498], [2.932, 2.97, 9.231], [4.627, 9.25, 12.513], [5.375, 6.476, 6.579], [10.181, 6.599, 12.346], [8.534, 5.994, 8.076], [2.786, 10.08, 10.826], [9.028, 3.075, 6.818], [1.003, 8.508, 13.929], [9.734, 5.105, 10.197], [8.937, 9.77, 6.33], [2.422, 7.829, 11.93], [9.098, 7.178, 5.704], [3.725, 9.862, 5.725], [1.899, 6.135, 7.224], [8.494, 10.442, 10.516], [8.52, 4.809, 9.186], [5.007, 5.361, 13.596], [2.922, 4.879, 6.985], [5.168, 9.394, 6.349], [10.449, 7.977, 7.695], [1.856, 8.701, 10.68], [0.84, 8.941, 5.462], [6.754, 8.61, 9.654], [0.022, 1.202, 11.621], [9.435, 9.233, 12.63], [0.946, 2.572, 11.698], [6.382, 10.398, 5.916], [2.355, 1.893, 8.177], [10.109, 7.911, 13.332], [4.317, 2.522, 9.934], [5.325, 1.764, 10.938], [8.192, 1.866, 6.121], [3.552, 10.434, 12.267], [2.261, 3.598, 6.193], [1.844, 7.516, 9.554], [8.988, 4.465, 5.966], [9.71, 5.121, 11.834], [6.904, 4.224, 11.514], [3.793, 2.456, 24.113], [6.686, 9.408, 18.922], [2.504, 4.209, 24.483], [5.392, 7.596, 19.121], [1.128, 4.208, 23.013], [0.006, 9.458, 22.717], [7.785, 5.951, 22.522], [7.78, 9.453, 22.522], [0.975, 3.956, 14.876], [3.79, 9.456, 24.114], [10.151, 8.078, 16.798], [5.259, 5.957, 22.715], [4.944, 7.706, 24.534], [6.447, 4.147, 20.7], [2.532, 9.456, 22.53], [6.431, 5.883, 16.684], [6.971, 6.244, 18.786], [0.261, 4.279, 19.128], [8.927, 9.982, 15.209], [7.75, 7.705, 24.475], [9.083, 4.202, 20.585], [3.896, 0.703, 20.55], [1.127, 7.709, 23.015], [9.66, 5.963, 18.934], [2.499, 0.706, 24.485], [2.73, 9.414, 20.375], [1.372, 7.722, 20.824], [3.796, 5.956, 24.111], [6.73, 7.71, 20.905], [6.379, 4.208, 23.008], [1.216, 9.52, 18.898], [10.19, 7.709, 24.538], [4.946, 4.207, 24.536], [2.502, 7.709, 24.486], [1.574, 2.446, 18.953], [1.45, 4.215, 20.848], [9.038, 9.456, 24.106], [2.536, 5.96, 22.53], [0.008, 2.458, 22.717], [5.254, 9.458, 22.718], [6.617, 0.744, 20.868], [9.04, 2.457, 24.107], [5.358, 0.449, 19.176], [0.282, 0.895, 19.186], [4.942, 0.708, 24.538], [2.906, 2.477, 20.485], [7.748, 0.709, 24.471], [10.189, 0.707, 24.535], [0.387, 7.571, 18.99], [4.145, 9.378, 18.869], [7.751, 4.21, 24.484], [1.701, 6.008, 18.902], [6.372, 0.708, 23.006], [7.782, 2.465, 22.523], [7.927, 9.486, 20.477], [0.011, 5.959, 22.722], [10.193, 4.206, 24.537], [1.417, 0.71, 20.902], [1.125, 0.708, 23.013], [9.04, 5.955, 24.109], [9.463, 2.6, 18.718], [5.137, 4.119, 16.854], [6.374, 7.708, 23.005], [3.893, 7.685, 20.6], [2.936, 5.9, 20.501], [6.976, 2.138, 16.245], [9.238, 8.031, 20.133], [2.534, 2.454, 22.531], [8.128, 6.072, 20.308], [5.256, 2.458, 22.717], [7.992, 2.508, 20.371], [4.753, 3.001, 19.258], [5.594, 2.652, 17.446], [6.985, 2.056, 18.622], [8.077, 6.949, 16.517], [2.482, 3.252, 14.305], [7.927, 4.27, 17.234], [4.698, 5.523, 19.477], [0.497, 4.326, 17.144], [9.328, 7.312, 14.608], [6.08, 5.52, 14.756], [3.71, 4.469, 13.991], [0.253, 3.697, 16.01], [2.055, 2.337, 12.848], [2.998, 2.246, 15.395], [3.989, 4.125, 21.095], [9.706, 2.75, 15.922], [1.152, 10.326, 15.418], [9.159, 7.409, 15.952], [10.135, 9.848, 16.206], [1.57, 9.719, 14.244], [8.377, 2.712, 17.063], [4.638, 1.287, 17.387], [9.153, 0.68, 20.39], [5.072, 4.24, 20.1], [9.71, 0.327, 17.541]]}, "structure_after_r2SCAN": {"cell_angstrom": [10.5, 10.5, 30.0], "elements": "O O O O O O O O Si O Si O O O Si O Si O O Si O Si O O Si Si Si O O O Si O O O Si O Si O O O Si O O O O O O O O Si Si Si Si O Si O O O O Si O O Si O Si O Si O O O Si Si Hf O O Hf Hf O O O O Hf O O O O O Hf O Hf O O O O Hf O O Hf O Hf O Hf O O O O O O Hf O O O O Hf Hf Hf O Hf O O Hf O O O Hf O Hf O O O Hf Hf O O Hf O Hf O O O Hf O Hf O V O O V O O O O O O B O O O O O B V B V O O B O", "tags": "001010101101101100101000000111100101010101101000101000101111001110101011212122221212212111121121211212122211222212112122112122122122112111121211111111111111111111111111", "positions_angstrom": [[5.346, 7.885, 5.781], [6.791, 5.822, 6.182], [4.732, 7.472, 17.338], [0.037, 2.566, 6.997], [5.629, 4.687, 12.367], [3.437, 4.273, 8.416], [8.237, 4.626, 12.378], [1.665, 0.792, 6.029], [3.954, 7.847, 11.972], [5.844, 0.432, 10.218], [1.586, 2.216, 6.791], [7.139, 4.812, 10.068], [0.31, 9.36, 10.514], [2.336, 8.826, 7.527], [7.152, 10.207, 9.607], [1.728, 3.051, 10.342], [7.77, 0.373, 6.63], [4.191, 5.452, 6.157], [6.6, 2.598, 11.389], [1.474, 7.513, 8.004], [4.377, 1.28, 12.224], [8.383, 5.905, 6.451], [7.542, 0.557, 8.225], [5.347, 9.317, 7.977], [9.937, 8.491, 6.241], [5.214, 8.133, 9.092], [2.143, 9.734, 6.166], [0.204, 3.937, 12.258], [4.39, 6.748, 12.991], [4.366, 7.768, 10.39], [9.789, 10.274, 11.377], [5.153, 6.782, 8.177], [8.458, 3.424, 8.316], [2.422, 10.317, 13.545], [2.932, 2.97, 9.231], [4.536, 9.239, 12.537], [5.375, 6.476, 6.579], [10.104, 6.598, 12.475], [8.534, 5.994, 8.076], [2.714, 10.131, 10.863], [9.028, 3.075, 6.818], [0.985, 8.442, 14.044], [9.714, 5.124, 10.231], [8.937, 9.77, 6.33], [2.324, 7.879, 11.919], [9.098, 7.178, 5.704], [3.725, 9.862, 5.725], [1.899, 6.135, 7.224], [8.423, 10.46, 10.578], [8.52, 4.809, 9.186], [4.872, 5.359, 13.618], [2.922, 4.879, 6.985], [5.168, 9.394, 6.349], [10.449, 7.977, 7.695], [1.785, 8.757, 10.66], [0.84, 8.941, 5.462], [6.743, 8.604, 9.669], [-0.035, 1.27, 11.599], [9.514, 9.285, 12.662], [0.933, 2.602, 11.694], [6.382, 10.398, 5.916], [2.355, 1.893, 8.177], [10.065, 7.941, 13.424], [4.298, 2.524, 9.958], [5.292, 1.74, 10.954], [8.192, 1.866, 6.121], [3.478, 10.444, 12.315], [2.261, 3.598, 6.193], [1.796, 7.545, 9.562], [8.988, 4.465, 5.966], [9.699, 5.133, 11.871], [6.903, 4.185, 11.554], [3.323, 2.699, 24.277], [6.225, 9.662, 19.083], [2.034, 4.452, 24.647], [4.93, 7.835, 19.256], [0.658, 4.451, 23.177], [-0.465, 9.701, 22.881], [7.315, 6.194, 22.687], [7.31, 9.696, 22.686], [0.906, 3.736, 15.125], [3.32, 9.699, 24.278], [9.815, 8.297, 16.922], [4.788, 6.2, 22.88], [4.474, 7.949, 24.698], [5.984, 4.404, 20.87], [2.062, 9.699, 22.695], [6.083, 6.196, 16.787], [6.552, 6.51, 18.897], [-0.161, 4.529, 19.229], [8.899, 10.192, 15.185], [7.28, 7.948, 24.639], [8.623, 4.436, 20.714], [3.43, 0.951, 20.72], [0.657, 7.952, 23.179], [9.212, 6.199, 19.075], [2.029, 0.949, 24.649], [2.266, 9.661, 20.541], [0.903, 7.946, 20.994], [3.325, 6.199, 24.275], [6.264, 7.94, 21.058], [5.909, 4.45, 23.172], [0.77, 9.743, 19.077], [9.72, 7.952, 24.702], [4.476, 4.45, 24.7], [2.031, 7.952, 24.651], [1.132, 2.681, 19.123], [0.985, 4.462, 20.996], [8.568, 9.699, 24.27], [2.065, 6.203, 22.694], [-0.462, 2.701, 22.881], [4.784, 9.701, 22.882], [6.158, 0.986, 21.03], [8.57, 2.7, 24.271], [4.886, 0.698, 19.343], [-0.156, 1.133, 19.31], [4.471, 0.95, 24.702], [2.46, 2.739, 20.655], [7.278, 0.952, 24.635], [9.718, 0.95, 24.699], [-0.072, 7.807, 19.139], [3.681, 9.624, 19.039], [7.281, 4.452, 24.648], [1.249, 6.259, 19.056], [5.901, 0.951, 23.17], [7.312, 2.708, 22.687], [7.455, 9.719, 20.64], [-0.459, 6.202, 22.886], [9.723, 4.448, 24.701], [0.946, 0.95, 21.062], [0.655, 0.951, 23.177], [8.57, 6.198, 24.273], [9.018, 2.846, 18.824], [4.77, 4.428, 17.081], [5.904, 7.951, 23.169], [3.427, 7.936, 20.762], [2.473, 6.155, 20.673], [6.565, 2.431, 16.409], [8.769, 8.27, 20.279], [2.063, 2.697, 22.695], [7.669, 6.309, 20.449], [4.786, 2.701, 22.882], [7.538, 2.752, 20.524], [4.272, 3.272, 19.448], [5.187, 2.927, 17.611], [6.517, 2.369, 18.8], [7.679, 7.322, 16.496], [2.408, 3.21, 14.338], [7.594, 4.591, 17.316], [4.245, 5.783, 19.659], [0.165, 4.512, 17.253], [9.177, 7.478, 14.698], [5.769, 5.633, 14.903], [3.516, 4.514, 13.944], [0.008, 3.781, 16.151], [2.007, 2.299, 12.87], [3.158, 2.205, 15.277], [3.529, 4.394, 21.299], [9.32, 3.009, 16.021], [1.102, 10.288, 15.502], [8.855, 7.662, 16.009], [10.026, 10.037, 16.267], [1.526, 9.675, 14.325], [8.002, 3.022, 17.161], [4.197, 1.573, 17.592], [8.676, 0.9, 20.462], [4.601, 4.489, 20.281], [9.585, 0.638, 17.507]]}, "run_times": ["melt and quench of 2 cells with the learned potential PET-MAD, 64 runs (168 atoms): 3,073 to 8,856 s each on 4 vCPUs (AMD EPYC, Intel Xeon).", "r²SCAN relaxation, 128 runs (168 atoms): 133 to 904 s each on 16 vCPUs (AMD EPYC, Intel Xeon).", "HSE06 single point, 4 runs (168 atoms): 426 to 1,150 s each on 16 vCPUs (AMD EPYC, Intel Xeon)."]}